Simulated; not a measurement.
{"formula": "Gd2Rh2Cd", "space_group": "Immm", "property": "Mössbauer parameters", "of": {"nucleus": "155Gd"}, "method": {"name": "r²SCAN", "program": "dft", "known_error": "In our tests its isomer shifts missed 17 measured ones by 0.02 mm/s on average, of a range of 0.7."}, "notes": ["The parameters are for atoms at rest. Velocities are for the γ ray of 86.5 keV. The coupling is eQVzz, for the ground level's tabulated quadrupole moment Q of +1270 mb (Stone, IAEA, INDC(NDS)-0833, 2021).", "The isomer shift is against a source in SmPd₃, from the density at the nucleus by a straight line that is fitted to the measured shifts of 17 sites. Thirteen of those sites are in closely related silicides, and none is in an oxide. In our tests on three metals, Vzz was 0.4 to 1.6 times the measured one.", "Spin–orbit coupling is left out, which can move the gradients at and beside Gd. In our tests it moved some heavy elements' by next to nothing, and Bi's in Bi₂Se₃ by over half.", "The gradients are those of the magnetic state, whose order, uneven filling of the orbitals or slight distortion can give a site a gradient or an asymmetry that the structure's symmetry forbids.", "Where the asymmetry is near 1, the signs and Vzz's axis say little.", "The remaining notes are on the crystal's structure and ground state.", "r²SCAN can choose the wrong magnetic order in a metal."], "structure": {"cell": {"a": 4.42, "b": 5.936, "c": 8.153}, "sites": [["Gd", "4i", 0, 0, 0.2937], ["Rh", "4g", 0, 0.2773, 0], ["Cd", "2b", 0, 0.5, 0.5]], "relaxed_in": "r²SCAN", "starting_structure": "a calculated one from the Alexandria database"}, "values": {"sites": {"Gd": {"isomer_shift_mm_per_s": 0.15, "quadrupole_coupling_mm_per_s": -3.16, "Vzz_1e21_V_per_m2": -7.17, "asymmetry": 0.88, "Vzz_axis": "along c"}}}, "ground_state": {"method": "r²SCAN", "program": "dft", "energy_above_hull_meV_per_atom": 1, "magnetic_order": "ferromagnetic"}, "notes_on_the_results": {"notes": ["No hyperfine field is given, since in our tests at Eu and Gd its contact part was 3 to 8 times the whole measured field."]}, "run_times": {"this_property": ["r²SCAN single point with electric field gradients, 2 runs (5 atoms, spin-polarised): 66 s (1,728 k-points) and 2.3 min (4,000 k-points) on 16 vCPUs (Intel Xeon)."]}}